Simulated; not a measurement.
{"material": "monolayer antimonene on Au(110)", "family": "contacts to monolayer semiconductors", "design": {"channel": "antimonene", "contact": "Au", "face": "(110)"}, "system": "monolayer antimonene on Au(110)", "channel": "antimonene", "contact": "Au", "contact_structure": "fcc", "contact_face": "(110)", "method": "One unstrained sheet on a slab of the contact, relaxed in r²SCAN+rVV10 by our DFT code, with 0.1 eV of Gaussian smearing, from a structure that the learned potential PET-MAD had chosen and relaxed. The free sheet's HSE06 band edges, with spin–orbit shifts from r²SCAN in VASP, are placed by the electrostatic potential at the sheet's innermost atoms. The values are the cells' weighted mean.", "check_against_measurements": {"summary": "Against published spectra of 18 monolayers on clean conductors (such as those of Bruix et al.), hole barriers were 0.20 eV off (root mean square, and 0.64 at worst), and the change from one channel to another 0.13 eV off, while three monolayer transistors' electron barriers (Xing et al. and Liu et al.) were 0.16 to 0.63 eV under the calculated ones. The change from one contact to another is much less sure: in those spectra it was 0.23 eV off, no better than predicting no change (0.20), and in devices, mostly of thicker flakes that were calculated as one sheet, it was 0.34 eV off against 0.42, a gain that rests on one laboratory's series, with only 5 of 14 large calculated changes measured at half their size or more. One more measured contact gave no result, as its relaxation didn't settle. A later comparison, with one spectrum each of MoSSe, WSSe, PtTe₂, phosphorene, arsenene and PbI₂ (such as that of Sakano et al.), was worse: their hole barriers were 0.38 eV off (0.73 for phosphorene), and a change of channel 0.41 eV, against 0.73 for predicting none. Beyond those, only the dichalcogenides of Mo and W, PtSe₂, InSe and GaSe were compared. The other properties, the metallic compounds and most of the other contacts weren't.", "properties": {"electron barrier": {"bar": "missed, with an error of 0.23 eV in a change of contact in spectra, against 0.20 for predicting no change, though it met the bar in devices and, over all the spectra, for a change of channel", "least_change_taken_as_resolved": "0.45 eV"}, "hole barrier": {"bar": "missed, with an error of 0.23 eV in a change of contact in spectra, against 0.20 for predicting no change, though it met the bar in devices and, over all the spectra, for a change of channel", "least_change_taken_as_resolved": "0.45 eV"}}, "failed": {"a barrier's change between two contacts, against spectra": "an error in a change of 0.23 eV, against a bar of 0.40 and 0.20 for predicting no change, though it beat that against devices"}}, "limits": "This is an ideal, clean and static contact to an undoped sheet, unlike a metal that is evaporated straight onto one. The free sheet's edges are moved rigidly, which leaves out the contact's screening of the gap and the mixing of their states. Barriers read from transistors can be far lower. Only pure Fe, Co and Ni have spin, and no charge density wave is looked for, though a contact's free top layer can relax into one. The sheet can shift one thin slab's work function by up to about 0.3 eV.", "caution": "Some of these results are doubtful; see the notes after them.", "definitions": "The electron barrier is the sheet's conduction edge less the Fermi level, and the hole barrier the Fermi level less its valence edge. The spacing is between the two facing planes of atoms. The work of separation parts the two without letting either relax.", "free_sheet": {"structure": "buckled honeycomb", "lattice_A": [4.071, 4.071], "ionisation_energy_eV": 4.9, "electron_affinity_eV": 3.431}, "values": {"electron_barrier_eV": 0.751, "hole_barrier_eV": 0.718, "work_function_of_slab_underside_eV": 5.062, "vacuum_level_change_on_adding_sheet_eV": -0.803, "rigid_work_of_separation_J_per_m2": 1.088, "spacing_between_outer_planes_A": 2.36}, "cells": [{"contact_thickness": "6 planes", "contact_strains": [0.0133, -0.0071], "area_A2": 143.5, "weight": 0.5, "values": {"electron_barrier_eV": 0.686, "hole_barrier_eV": 0.784, "work_function_of_slab_underside_eV": 4.984, "vacuum_level_change_on_adding_sheet_eV": -0.798, "rigid_work_of_separation_J_per_m2": 1.123, "spacing_between_outer_planes_A": 2.37}, "largest_force_eV_per_A": 0.029, "structure_from_learned_potential": {"cell_A": [[0.0, 7.051, 0.0], [-20.353, 0.0, 0.0], [0.0, 0.0, 25.462]], "symbols": ["Sb", "Sb", "Sb", "Sb", "Sb", "Sb", "Sb", "Sb", "Sb", "Sb", "Sb", "Sb", "Sb", "Sb", "Sb", "Sb", "Sb", "Sb", "Sb", "Sb", "Au", "Au", "Au", "Au", "Au", "Au", "Au", "Au", "Au", "Au", "Au", "Au", "Au", "Au", "Au", "Au", "Au", "Au", "Au", "Au", "Au", "Au", "Au", "Au", "Au", "Au", "Au", "Au", "Au", "Au", "Au", "Au", "Au", "Au", "Au", "Au", "Au", "Au", "Au", "Au", "Au", "Au", "Au", "Au", "Au", "Au", "Au", "Au", "Au", "Au", "Au", "Au", "Au", "Au", "Au", "Au", "Au", "Au", "Au", "Au", "Au", "Au", "Au", "Au", "Au", "Au", "Au", "Au", "Au", "Au", "Au", "Au"], "positions_A": [[-31.618, 4.134, 16.725], [-29.532, 5.337, 18.291], [-33.7, 7.664, 16.483], [-31.61, 8.743, 18.232], [-27.486, 4.069, 16.729], [-25.321, 5.089, 18.336], [-29.544, 7.691, 16.565], [-27.461, 8.719, 18.308], [-23.313, 3.966, 16.542], [-21.352, 5.024, 18.398], [-25.354, 7.494, 16.789], [-23.246, 8.726, 18.285], [-19.316, 3.852, 16.654], [-17.274, 5.227, 18.139], [-21.118, 7.404, 16.846], [-19.145, 8.679, 18.462], [-15.284, 3.985, 16.405], [-13.414, 5.286, 18.18], [-17.265, 7.594, 16.461], [-15.322, 8.781, 18.232], [-1.698, 4.726, 14.164], [-6.798, 4.704, 14.175], [-3.412, 2.395, 14.16], [0.007, -0.005, 14.293], [-11.879, 4.702, 14.196], [-8.526, 2.34, 14.231], [-5.075, 0.023, 14.188], [-16.904, 4.671, 14.19], [-13.634, 2.41, 14.252], [-10.219, -0.039, 14.143], [-18.596, 2.344, 14.284], [-15.321, 7.04, 14.268], [-2.527, 0.037, 12.86], [-7.622, -0.002, 12.839], [-4.268, 4.74, 12.815], [-0.802, 2.355, 12.878], [-12.755, 0.012, 12.873], [-9.33, 4.672, 12.826], [-5.959, 2.354, 12.836], [-17.852, 7.031, 12.87], [-14.386, 4.722, 12.823], [-11.06, 2.334, 12.839], [-19.49, 4.709, 12.916], [-16.12, 2.312, 12.809], [-3.392, 2.35, 11.302], [-8.48, 2.35, 11.302], [-5.088, 0.0, 11.302], [-1.696, 4.7, 11.302], [-13.569, 2.35, 11.302], [-10.177, 0.0, 11.302], [-6.784, 4.7, 11.302], [-18.657, 2.35, 11.302], [-15.265, 0.0, 11.302], [-11.873, 4.7, 11.302], [0.0, 0.0, 11.302], [-16.961, 4.7, 11.302], [-4.24, 4.7, 9.864], [-9.328, 4.7, 9.864], [-5.936, 2.35, 9.864], [-2.544, 0.0, 9.864], [-14.417, 4.7, 9.864], [-11.025, 2.35, 9.864], [-7.632, 0.0, 9.864], [-19.505, 4.7, 9.864], [-16.113, 2.35, 9.864], [-12.721, 0.0, 9.864], [-0.848, 2.35, 9.864], [-17.809, 0.0, 9.864], [-5.088, 0.0, 8.27], [-10.177, 0.0, 8.27], [-6.784, 4.7, 8.27], [-3.392, 2.35, 8.27], [-15.265, 0.0, 8.27], [-11.873, 4.7, 8.27], [-8.48, 2.35, 8.27], [0.0, 0.0, 8.27], [-16.961, 4.7, 8.27], [-13.569, 2.35, 8.27], [-1.696, 4.7, 8.27], [-18.657, 2.35, 8.27], [-5.936, 2.35, 7.0], [-11.025, 2.35, 7.0], [-7.632, 0.0, 7.0], [-4.24, 4.7, 7.0], [-16.113, 2.35, 7.0], [-12.721, 0.0, 7.0], [-9.328, 4.7, 7.0], [-0.848, 2.35, 7.0], [-17.809, 0.0, 7.0], [-14.417, 4.7, 7.0], [-2.544, 0.0, 7.0], [-19.505, 4.7, 7.0]]}, "structure_after_dft": {"cell_A": [[0.0, 7.051, 0.0], [-20.353, 0.0, 0.0], [0.0, 0.0, 25.462]], "symbols": ["Sb", "Sb", "Sb", "Sb", "Sb", "Sb", "Sb", "Sb", "Sb", "Sb", "Sb", "Sb", "Sb", "Sb", "Sb", "Sb", "Sb", "Sb", "Sb", "Sb", "Au", "Au", "Au", "Au", "Au", "Au", "Au", "Au", "Au", "Au", "Au", "Au", "Au", "Au", "Au", "Au", "Au", "Au", "Au", "Au", "Au", "Au", "Au", "Au", "Au", "Au", "Au", "Au", "Au", "Au", "Au", "Au", "Au", "Au", "Au", "Au", "Au", "Au", "Au", "Au", "Au", "Au", "Au", "Au", "Au", "Au", "Au", "Au", "Au", "Au", "Au", "Au", "Au", "Au", "Au", "Au", "Au", "Au", "Au", "Au", "Au", "Au", "Au", "Au", "Au", "Au", "Au", "Au", "Au", "Au", "Au", "Au"], "positions_A": [[-31.55, 4.097, 16.644], [-29.502, 5.283, 18.232], [-33.639, 7.65, 16.374], [-31.611, 8.728, 18.153], [-27.453, 4.034, 16.676], [-25.312, 5.063, 18.274], [-29.531, 7.628, 16.529], [-27.464, 8.689, 18.238], [-23.328, 3.934, 16.498], [-21.298, 5.037, 18.239], [-25.368, 7.455, 16.734], [-23.254, 8.675, 18.208], [-19.31, 3.893, 16.489], [-17.254, 5.258, 17.944], [-21.172, 7.428, 16.7], [-19.148, 8.693, 18.259], [-15.215, 3.996, 16.282], [-13.356, 5.29, 18.065], [-17.255, 7.623, 16.278], [-15.314, 8.792, 18.052], [-1.724, 4.728, 14.116], [-6.802, 4.699, 14.128], [-3.423, 2.397, 14.132], [-0.037, 0.001, 14.154], [-11.837, 4.684, 14.13], [-8.52, 2.324, 14.181], [-5.097, 0.018, 14.131], [-16.9, 4.658, 14.133], [-13.59, 2.403, 14.198], [-10.196, -0.052, 14.105], [-18.606, 2.331, 14.202], [-15.288, 7.036, 14.191], [-2.562, 0.038, 12.837], [-7.627, -0.003, 12.834], [-4.276, 4.728, 12.814], [-0.825, 2.367, 12.846], [-12.743, 0.008, 12.854], [-9.315, 4.664, 12.807], [-5.96, 2.353, 12.834], [-17.847, 7.02, 12.84], [-14.372, 4.719, 12.805], [-11.046, 2.321, 12.817], [-19.494, 4.691, 12.866], [-16.105, 2.317, 12.784], [-3.392, 2.35, 11.302], [-8.48, 2.35, 11.302], [-5.088, 0.0, 11.302], [-1.696, 4.7, 11.302], [-13.569, 2.35, 11.302], [-10.177, 0.0, 11.302], [-6.784, 4.7, 11.302], [-18.657, 2.35, 11.302], [-15.265, 0.0, 11.302], [-11.873, 4.7, 11.302], [0.0, 0.0, 11.302], [-16.961, 4.7, 11.302], [-4.24, 4.7, 9.922], [-9.328, 4.7, 9.922], [-5.936, 2.35, 9.922], [-2.544, 0.0, 9.922], [-14.417, 4.7, 9.922], [-11.025, 2.35, 9.922], [-7.632, 0.0, 9.922], [-19.505, 4.7, 9.922], [-16.113, 2.35, 9.922], [-12.721, 0.0, 9.922], [-0.848, 2.35, 9.922], [-17.809, 0.0, 9.922], [-5.088, 0.0, 8.358], [-10.177, 0.0, 8.358], [-6.784, 4.7, 8.358], [-3.392, 2.35, 8.358], [-15.265, 0.0, 8.358], [-11.873, 4.7, 8.358], [-8.48, 2.35, 8.358], [0.0, 0.0, 8.358], [-16.961, 4.7, 8.358], [-13.569, 2.35, 8.358], [-1.696, 4.7, 8.358], [-18.657, 2.35, 8.358], [-5.936, 2.35, 7.1], [-11.025, 2.35, 7.1], [-7.632, 0.0, 7.1], [-4.24, 4.7, 7.1], [-16.113, 2.35, 7.1], [-12.721, 0.0, 7.1], [-9.328, 4.7, 7.1], [-0.848, 2.35, 7.1], [-17.809, 0.0, 7.1], [-14.417, 4.7, 7.1], [-2.544, 0.0, 7.1], [-19.505, 4.7, 7.1]]}}, {"contact_thickness": "7 planes", "contact_strains": [0.0133, -0.0071], "area_A2": 143.5, "weight": 0.5, "values": {"electron_barrier_eV": 0.816, "hole_barrier_eV": 0.653, "work_function_of_slab_underside_eV": 5.14, "vacuum_level_change_on_adding_sheet_eV": -0.808, "rigid_work_of_separation_J_per_m2": 1.052, "spacing_between_outer_planes_A": 2.349}, "largest_force_eV_per_A": 0.017, "structure_from_learned_potential": {"cell_A": [[0.0, 7.051, 0.0], [-20.353, 0.0, 0.0], [0.0, 0.0, 26.932]], "symbols": ["Sb", "Sb", "Sb", "Sb", "Sb", "Sb", "Sb", "Sb", "Sb", "Sb", "Sb", "Sb", "Sb", "Sb", "Sb", "Sb", "Sb", "Sb", "Sb", "Sb", "Au", "Au", "Au", "Au", "Au", "Au", "Au", "Au", "Au", "Au", "Au", "Au", "Au", "Au", "Au", "Au", "Au", "Au", "Au", "Au", "Au", "Au", "Au", "Au", "Au", "Au", "Au", "Au", "Au", "Au", "Au", "Au", "Au", "Au", "Au", "Au", "Au", "Au", "Au", "Au", "Au", "Au", "Au", "Au", "Au", "Au", "Au", "Au", "Au", "Au", "Au", "Au", "Au", "Au", "Au", "Au", "Au", "Au", "Au", "Au", "Au", "Au", "Au", "Au", "Au", "Au", "Au", "Au", "Au", "Au", "Au", "Au", "Au", "Au", "Au", "Au", "Au", "Au", "Au", "Au", "Au", "Au", "Au", "Au"], "positions_A": [[-31.621, 4.137, 18.199], [-29.53, 5.337, 19.76], [-33.702, 7.667, 17.955], [-31.613, 8.746, 19.704], [-27.486, 4.07, 18.194], [-25.319, 5.085, 19.803], [-29.548, 7.693, 18.035], [-27.458, 8.718, 19.77], [-23.31, 3.961, 18.011], [-21.348, 5.018, 19.869], [-25.351, 7.489, 18.254], [-23.242, 8.717, 19.75], [-19.315, 3.846, 18.122], [-17.274, 5.226, 19.605], [-21.111, 7.397, 18.313], [-19.141, 8.675, 19.932], [-15.283, 3.984, 17.874], [-13.418, 5.289, 19.652], [-17.263, 7.593, 17.927], [-15.325, 8.782, 19.703], [-1.702, 4.726, 15.634], [-6.799, 4.7, 15.64], [-3.413, 2.396, 15.632], [0.001, -0.001, 15.757], [-11.87, 4.696, 15.665], [-8.526, 2.339, 15.698], [-5.075, 0.022, 15.653], [-16.898, 4.669, 15.655], [-13.631, 2.406, 15.717], [-10.212, -0.04, 15.613], [-18.597, 2.344, 15.747], [-15.318, 7.04, 15.731], [-2.529, 0.036, 14.326], [-7.622, -0.003, 14.305], [-4.268, 4.737, 14.282], [-0.806, 2.356, 14.344], [-12.75, 0.01, 14.345], [-9.33, 4.672, 14.291], [-5.958, 2.352, 14.301], [-17.852, 7.03, 14.342], [-14.382, 4.722, 14.294], [-11.058, 2.332, 14.303], [-19.492, 4.708, 14.388], [-16.12, 2.312, 14.274], [-3.392, 2.35, 12.79], [-8.48, 2.35, 12.79], [-5.088, 0.0, 12.79], [-1.696, 4.7, 12.79], [-13.569, 2.35, 12.79], [-10.177, 0.0, 12.79], [-6.784, 4.7, 12.79], [-18.657, 2.35, 12.79], [-15.265, 0.0, 12.79], [-11.873, 4.7, 12.79], [0.0, 0.0, 12.79], [-16.961, 4.7, 12.79], [-4.24, 4.7, 11.288], [-9.328, 4.7, 11.288], [-5.936, 2.35, 11.288], [-2.544, 0.0, 11.288], [-14.417, 4.7, 11.288], [-11.025, 2.35, 11.288], [-7.632, 0.0, 11.288], [-19.505, 4.7, 11.288], [-16.113, 2.35, 11.288], [-12.721, 0.0, 11.288], [-0.848, 2.35, 11.288], [-17.809, 0.0, 11.288], [-5.088, 0.0, 9.863], [-10.177, 0.0, 9.863], [-6.784, 4.7, 9.863], [-3.392, 2.35, 9.863], [-15.265, 0.0, 9.863], [-11.873, 4.7, 9.863], [-8.48, 2.35, 9.863], [0.0, 0.0, 9.863], [-16.961, 4.7, 9.863], [-13.569, 2.35, 9.863], [-1.696, 4.7, 9.863], [-18.657, 2.35, 9.863], [-5.936, 2.35, 8.252], [-11.025, 2.35, 8.252], [-7.632, 0.0, 8.252], [-4.24, 4.7, 8.252], [-16.113, 2.35, 8.252], [-12.721, 0.0, 8.252], [-9.328, 4.7, 8.252], [-0.848, 2.35, 8.252], [-17.809, 0.0, 8.252], [-14.417, 4.7, 8.252], [-2.544, 0.0, 8.252], [-19.505, 4.7, 8.252], [-6.784, 4.7, 7.0], [-11.873, 4.7, 7.0], [-8.48, 2.35, 7.0], [-5.088, 0.0, 7.0], [-16.961, 4.7, 7.0], [-13.569, 2.35, 7.0], [-10.177, 0.0, 7.0], [-1.696, 4.7, 7.0], [-18.657, 2.35, 7.0], [-15.265, 0.0, 7.0], [-3.392, 2.35, 7.0], [-20.353, 0.0, 7.0]]}, "structure_after_dft": {"cell_A": [[0.0, 7.051, 0.0], [-20.353, 0.0, 0.0], [0.0, 0.0, 26.932]], "symbols": ["Sb", "Sb", "Sb", "Sb", "Sb", "Sb", "Sb", "Sb", "Sb", "Sb", "Sb", "Sb", "Sb", "Sb", "Sb", "Sb", "Sb", "Sb", "Sb", "Sb", "Au", "Au", "Au", "Au", "Au", "Au", "Au", "Au", "Au", "Au", "Au", "Au", "Au", "Au", "Au", "Au", "Au", "Au", "Au", "Au", "Au", "Au", "Au", "Au", "Au", "Au", "Au", "Au", "Au", "Au", "Au", "Au", "Au", "Au", "Au", "Au", "Au", "Au", "Au", "Au", "Au", "Au", "Au", "Au", "Au", "Au", "Au", "Au", "Au", "Au", "Au", "Au", "Au", "Au", "Au", "Au", "Au", "Au", "Au", "Au", "Au", "Au", "Au", "Au", "Au", "Au", "Au", "Au", "Au", "Au", "Au", "Au", "Au", "Au", "Au", "Au", "Au", "Au", "Au", "Au", "Au", "Au", "Au", "Au"], "positions_A": [[-31.531, 4.076, 18.096], [-29.508, 5.278, 19.703], [-33.633, 7.64, 17.826], [-31.597, 8.714, 19.616], [-27.449, 4.054, 18.152], [-25.314, 5.076, 19.762], [-29.524, 7.626, 17.988], [-27.465, 8.701, 19.695], [-23.346, 3.964, 17.964], [-21.313, 5.063, 19.717], [-25.37, 7.462, 18.204], [-23.258, 8.703, 19.666], [-19.343, 3.882, 17.966], [-17.26, 5.245, 19.37], [-21.167, 7.45, 18.177], [-19.161, 8.703, 19.763], [-15.197, 3.967, 17.724], [-13.352, 5.266, 19.501], [-17.278, 7.64, 17.757], [-15.308, 8.782, 19.514], [-1.686, 4.713, 15.607], [-6.788, 4.703, 15.599], [-3.423, 2.382, 15.622], [-0.003, -0.018, 15.639], [-11.861, 4.72, 15.605], [-8.53, 2.331, 15.674], [-5.096, 0.01, 15.603], [-16.916, 4.674, 15.631], [-13.605, 2.443, 15.692], [-10.229, -0.04, 15.586], [-18.59, 2.323, 15.696], [-15.3, 7.046, 15.684], [-2.546, 0.03, 14.292], [-7.639, 0.001, 14.286], [-4.253, 4.721, 14.257], [-0.822, 2.353, 14.286], [-12.756, 0.031, 14.294], [-9.317, 4.667, 14.26], [-5.959, 2.35, 14.279], [-17.833, 7.025, 14.267], [-14.386, 4.728, 14.233], [-11.052, 2.339, 14.26], [-19.483, 4.683, 14.299], [-16.11, 2.328, 14.216], [-3.392, 2.35, 12.786], [-8.48, 2.35, 12.786], [-5.088, 0.0, 12.786], [-1.696, 4.7, 12.786], [-13.569, 2.35, 12.786], [-10.177, 0.0, 12.786], [-6.784, 4.7, 12.786], [-18.657, 2.35, 12.786], [-15.265, 0.0, 12.786], [-11.873, 4.7, 12.786], [0.0, 0.0, 12.786], [-16.961, 4.7, 12.786], [-4.24, 4.7, 11.313], [-9.328, 4.7, 11.313], [-5.936, 2.35, 11.313], [-2.544, 0.0, 11.313], [-14.417, 4.7, 11.313], [-11.025, 2.35, 11.313], [-7.632, 0.0, 11.313], [-19.505, 4.7, 11.313], [-16.113, 2.35, 11.313], [-12.721, 0.0, 11.313], [-0.848, 2.35, 11.313], [-17.809, 0.0, 11.313], [-5.088, 0.0, 9.922], [-10.177, 0.0, 9.922], [-6.784, 4.7, 9.922], [-3.392, 2.35, 9.922], [-15.265, 0.0, 9.922], [-11.873, 4.7, 9.922], [-8.48, 2.35, 9.922], [0.0, 0.0, 9.922], [-16.961, 4.7, 9.922], [-13.569, 2.35, 9.922], [-1.696, 4.7, 9.922], [-18.657, 2.35, 9.922], [-5.936, 2.35, 8.339], [-11.025, 2.35, 8.339], [-7.632, 0.0, 8.339], [-4.24, 4.7, 8.339], [-16.113, 2.35, 8.339], [-12.721, 0.0, 8.339], [-9.328, 4.7, 8.339], [-0.848, 2.35, 8.339], [-17.809, 0.0, 8.339], [-14.417, 4.7, 8.339], [-2.544, 0.0, 8.339], [-19.505, 4.7, 8.339], [-6.784, 4.7, 7.089], [-11.873, 4.7, 7.089], [-8.48, 2.35, 7.089], [-5.088, 0.0, 7.089], [-16.961, 4.7, 7.089], [-13.569, 2.35, 7.089], [-10.177, 0.0, 7.089], [-1.696, 4.7, 7.089], [-18.657, 2.35, 7.089], [-15.265, 0.0, 7.089], [-3.392, 2.35, 7.089], [-20.353, 0.0, 7.089]]}}], "notes_on_the_results": {"notes": ["the sheet is chemically bound, by over 1 J/m², so mixed states may lie in its gap, and the barriers only say where the free sheet's edges would lie"]}, "run_times": ["starting structure from the learned potential PET-MAD, 2 runs (92 to 104 atoms): 60 to 63 s each on 16 vCPUs (AMD EPYC).", "r²SCAN+rVV10 relaxation in our DFT code (92 atoms): 1,329 s on 16 vCPUs (AMD EPYC).", "r²SCAN+rVV10 single point in our DFT code, 2 runs (92 to 104 atoms): 166 to 210 s each on 60 vCPUs (Intel Xeon).", "r²SCAN+rVV10 single points on the whole and its two parts in our DFT code (92 atoms): 727 s on 16 vCPUs (Intel Xeon).", "r²SCAN+rVV10 relaxation in our DFT code (104 atoms): 1,054 s on 60 vCPUs (Intel Xeon).", "r²SCAN+rVV10 single points on the whole and its two parts in our DFT code (104 atoms): 605 s on 60 vCPUs (Intel Xeon)."]}